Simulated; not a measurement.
{"formula": "La2Rh4BiAs3", "space_group": "P-4m2", "property": "electric field gradients and quadrupole couplings", "method": {"name": "r²SCAN", "program": "dft", "known_error": "In our tests on 74 crystals, 83 quadrupole couplings of various elements lay typically 10% from the measured ones, and within 25% four times in five, though small ones can be far off."}, "notes": ["The gradients are for atoms at rest. Vzz is the tensor's principal value of largest size. A coupling is the size of eQVzz/h, for the isotope's tabulated quadrupole moment Q (Stone, IAEA, INDC(NDS)-0833, 2021, and for Bi arXiv:2503.19488). A site's number counts its element's sites in the structure's order. The gradients are calculated with harder PAW data than usual, which can change the gradients at elements other than Bi by about a tenth.", "Spin–orbit coupling is left out, which can move the gradients at and beside Bi. In our tests it moved some heavy elements' by next to nothing, and Bi's in Bi₂Se₃ by over half."], "caution": "The crystal's structure or ground state is in some doubt; see the notes after the results.", "values": {"sites": {"La": {"Vzz_1e21_V_per_m2": 5.79, "asymmetry": 0.27, "isotope": "139La", "quadrupole_coupling_size_MHz": 28.8, "highest_NQR_line_MHz": 6.13}, "Rh1": {"Vzz_1e21_V_per_m2": -4.0, "asymmetry": 0.0}, "Rh2": {"Vzz_1e21_V_per_m2": -4.15, "asymmetry": 0.0}, "Rh3": {"Vzz_1e21_V_per_m2": -6.35, "asymmetry": 0.04}, "Bi": {"Vzz_1e21_V_per_m2": -53.9, "asymmetry": 0.0, "Vzz_axis": "along c", "isotope": "209Bi", "quadrupole_coupling_size_MHz": 550, "highest_NQR_line_MHz": 91.7}, "As1": {"Vzz_1e21_V_per_m2": -6.78, "asymmetry": 0.0, "isotope": "75As", "quadrupole_coupling_size_MHz": 51.0, "highest_NQR_line_MHz": 25.5}, "As2": {"Vzz_1e21_V_per_m2": -4.98, "asymmetry": 0.19, "isotope": "75As", "quadrupole_coupling_size_MHz": 37.5, "highest_NQR_line_MHz": 18.9}}}, "structure": {"cell": {"a": 4.255, "c": 10.897}, "sites": [["La", "2g", 0, 0.5, 0.2364], ["Rh", "1a", 0, 0, 0], ["Rh", "1b", 0.5, 0.5, 0], ["Rh", "2g", 0, 0.5, 0.6526], ["Bi", "1c", 0.5, 0.5, 0.5], ["As", "1d", 0, 0, 0.5], ["As", "2g", 0, 0.5, 0.8729]], "relaxed_in": "r²SCAN", "starting_structure": "a calculated one from the Alexandria database"}, "ground_state": {"method": "r²SCAN", "program": "dft", "energy_above_hull_meV_per_atom": 100, "magnetic_order": "none", "kind_of_order_is_decided_in_this_method": false}, "notes_on_the_results": {"notes": ["By Löwdin's projections, Bi's p orbital along the axis of Vzz holds 1.19 electrons, and the two across it 0.95 each on average. These counts move charge from anions to cations, so they compare only between sites with like neighbours, and to about 0.03 electron. In our tests such counts followed large changes of a gradient, but not always those of about 10%.", "At La, Rh1, Rh2, Rh3, As1 and As2, a coarser mesh of k-points may change the gradient by up to a quarter, or by 0.04 × 10²¹ V/m² where it is small.", "The remaining notes are on the crystal's structure and ground state.", "The magnetic order is undecided, since the lowest states are too close to rank with confidence."]}, "run_times": {"this_property": ["r²SCAN single point with electric field gradients, 2 runs (10 atoms, 800 eV cutoff): 61 s (968 k-points) and 1.7 min (1,960 k-points) on 16 vCPUs (AMD EPYC).", "r²SCAN single point (10 atoms, 512 k-points): 56 s on 4 vCPUs (AMD EPYC).", "Together these used 47 vCPU-minutes."]}}